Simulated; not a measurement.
{"formula": "Sr5Ca2Sn3N2", "space_group": "Cmmm", "property": "optical response and colour of a metal", "method": {"name": "r²SCAN", "program": "dft", "known_error": "In our tests on 21 metals, its reflectance near 633 nm missed the measured one by 4 percentage points in the median, but by 19 to 28 in copper, TiN and AuAl₂, and in an earlier test by 38 in VN."}, "notes": ["The spectrum is that of independent particles, without local fields or spin–orbit coupling. The free electrons' damping isn't calculated, but taken as 0.1 eV. The transitions between bands are smeared by 0.1 eV, and their lifetimes, which would smooth peaks and dips, are left out.", "A reflectance is a flat surface's at normal incidence, and the colour is that of its mirror reflection in daylight. They and ε are means over polarisations. The film is free-standing and has that mean ε, and the sunlight is AM1.5G. The sphere is far smaller than the wavelength, and a value for a range is a mean over photon energy. The dip is the lowest clear local minimum from 390 to 750 nm, and its place is only rough.", "The lowest plasmon is taken as the first energy at which ε₁ rises through zero with an ε₂ under 2, or under 5 if that zero is sharp. The strongest peak of energy loss can lie far higher."], "values": {"unscreened_plasma_energy_of_free_electrons_eV": 1.63, "least_unscreened_plasma_energy_over_polarisations_eV": 0.65, "polarisation_of_plasmon_and_onset": "along a", "lowest_plasmon_eV": 7.32, "interband_onset_eV": null, "reflectance_percent": {"450 nm": 39, "550 nm": 40, "633 nm": 37, "650 nm": 37}, "permittivity_at_633_nm": {"ε1": 6.9, "ε2": 11}, "dip_in_reflectance": {"wavelength_nm": 410, "reflectance_percent": 36}, "interband_ε2": {"0.5 eV": 8.5, "0.75 eV": 3.6, "1 eV": 4.9, "1.25 eV": 10, "1.5 eV": 13, "2 eV": 11, "3 eV": 8.4, "5 eV": 5.6}, "colour_CIELAB": {"L*": 69, "a*": -2, "b*": 0, "C*": 2}, "sunlight_absorbed_by_an_opaque_piece_percent": 62, "daylight_through_a_10_nm_film_percent": 38, "width_of_hyperbolic_range_eV": 0.0, "absorption_of_a_small_sphere_in_water_um2_per_um3": {"400 to 700 nm": 14, "700 to 1350 nm": 4.2}, "mean_interband_ε2_from_800_to_2500_nm": 7.5}, "structure": {"cell": {"a": 5.156, "b": 25.812, "c": 5.016}, "sites": [["Sr", "2a", 0, 0, 0], ["Sr", "4i", 0, 0.1978, 0], ["Sr", "4i", 0, 0.4021, 0], ["Ca", "4j", 0, 0.0925, 0.5], ["Sn", "2c", 0.5, 0, 0.5], ["Sn", "4j", 0, 0.2889, 0.5], ["N", "4i", 0, 0.1029, 0]], "relaxed_in": "r²SCAN", "starting_structure": "a calculated one from the Open Quantum Materials Database"}, "ground_state": {"method": "r²SCAN", "program": "dft", "energy_above_hull_meV_per_atom": 27, "magnetic_order": "none"}, "notes_on_the_results": {"notes": ["The free electrons' plasma energy is 1.63 eV (2.1 along a, 0.6 along b and 1.8 along c). The plasmon is given for light polarised along a, where the crystal conducts best. That polarisation's ε₁ first rises through zero at 0.60 eV, but with an ε₂ of 6.2 that is too damped to count as a plasmon. The lowest zero that is sharp, or has little loss, is the plasmon at 7.32 eV. By axis, the lowest plasmons are: 7.32 eV (a zero at 0.60 eV is too damped) along a, 7.86 eV (a zero at 0.10 eV is too damped) along b and none under 8 eV (a zero at 0.73 eV is too damped) along c.", "Up to 8 eV, the mean ε₂ of the transitions between bands has local peaks of 14 at 1.4 eV, 12 at 2.7 eV and 12 at 3.5 eV. For light polarised along a, the ε₂ of the transitions between bands is already over 1 at 0.3 eV, the lowest energy that is looked at, so no onset is given. A clear window, in which it stays under 1 just above the plasmon, is looked for only where the plasmon lies under 5 eV.", "At 633 nm, by axis, ε is 6.2 + 19i along a, 6.6 + 8.6i along b and 7.9 + 5.6i along c. Depending on the polarisation, it reflects 48% along a, 33% along b and 29% along c, a contrast of 20 points by the unrounded values.", "The absorption of a small sphere of it in water has no strong, clear peak between 0.5 and 5 eV, but rises to 85 μm² per μm³ by 5 eV. The sphere's plasmon needs ε₁ near −3.5 and a small ε₂.", "From 3.32 eV to 4.47 eV, ε₁ is negative for one polarisation and positive for another, and that is the widest of several such stretches. But to count as hyperbolic it has to be larger in size than ε₂ in both, and no such range is 0.05 eV wide. Within that stretch it comes nearest at 3.60 eV, where ε is −2.8 + 9.3i along a, −2.2 + 12i along b and 6.6 + 11i along c.", "The remaining notes are on the crystal's structure and ground state.", "Another structure of this formula, one from OQMD in space group Cmmm too but with its atoms arranged differently, lies 22 meV per atom below the crystal."]}, "run_times": {"this_property": ["r²SCAN single point with independent-particle optics (12 atoms, 243 k-points, 188 bands, k·p interpolation between the k-points): 1.8 min on 4 vCPUs (AMD EPYC)."]}}